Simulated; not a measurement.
{"material": "Al₀.₄₃₇₅Ga₀.₅₆₂₅N/Al₀.₆₈₇₅Ga₀.₃₁₂₅N on Al₀.₆₈₇₅Ga₀.₃₁₂₅N(0001)", "family": "junctions of wurtzite nitrides and oxides", "design": {"substrate": "Al0.6875Ga0.3125N", "face": "0001", "first": "Al0.4375Ga0.5625N", "second": "Al0.6875Ga0.3125N"}, "junction": "Al₀.₄₃₇₅Ga₀.₅₆₂₅N/Al₀.₆₈₇₅Ga₀.₃₁₂₅N on Al₀.₆₈₇₅Ga₀.₃₁₂₅N(0001)", "substrate": "Al0.6875Ga0.3125N", "face": "0001", "method": "VASP. Each layer is strained to the substrate's lattice and relaxed in r²SCAN+rVV10. Its band edges are HSE06's, plus the shift that spin–orbit coupling gives the valence edge in r²SCAN. A superlattice of the two, relaxed in r²SCAN, lines them up. An alloy's conduction edge is the centre of its lowest unfolded valley.", "check_against_measurements": {"summary": "Against ten measured wurtzite junctions, all with GaN or ZnO as one side, changes in the barrier for holes were worse than predicting none. That comes from ScAlN on GaN, which missed a second-hand value (Jin et al., 2020, as quoted by Lonergan et al., 2026) by 0.79 eV. Our DFT code gives the same barrier within 0.01, and the cause is unchecked. Scandium was left out of these rules after that was seen. The other nine missed by 0.07 on average, where their measured barriers average only 0.11 and none is over 0.25, so they miss the bar too. Of four barriers for electrons, two came out at about half the measured value, and one at over twice it. Larger barriers are unchecked, and the gaps weren't scored.", "properties": {"barrier for electrons": {"bar": "missed, with only four measured junctions against the six needed, which were 0.18 eV off on barriers that average 0.33", "least_change_taken_as_resolved": "0.35 eV"}, "barrier for holes": {"bar": "missed, with an error in a change of 0.25 eV, or 0.09 without one junction with scandium, where predicting no change has 0.17 and the bar is half of that", "least_change_taken_as_resolved": "0.35 eV"}}, "failed": {"barrier for holes, counting one junction with scandium, which was then left out of the family": "an error in a change of 0.25 eV, against a bar of 0.09 and 0.17 for predicting no change"}}, "limits": "The atoms are at rest and the interfaces abrupt. Each layer is taken as coherent and uniform, whether or not it could be grown so. This method's gaps are mostly too small, by up to about 0.3 eV in cubic III–V compounds, 0.5 in cubic II–VI ones and 0.9 in ZnO, so it can close a narrow gap that is really open. On this polar face the layers' polarisation gives them fields. The barriers are the steps at the interfaces, without those. An alloy's small cell can split its top valence bands without any strain, which lifts its valence edge. The small cell also mixes the valleys, so the conduction edge can lie 0.3 eV above the cell's lowest level, and is then uncertain by about 0.1. The line-up is the mean over two cuts of the alloy's cell, of which the first is shown.", "definition": "A barrier is the step in energy that a carrier meets in passing from the first layer into the second, as the mean of the superlattice's two interfaces. For electrons it is the second layer's conduction edge less the first's, and for holes the first layer's valence edge less the second's.", "barriers_eV": {"HSE06": {"electrons": 0.337, "holes": 0.189}, "HSE06 with spin–orbit coupling": {"electrons": 0.337, "holes": 0.189}}, "alignment_as_calculated": "of type I, with both carriers in the first layer, though its smaller barrier is near enough to zero for the method's error to change the type", "fields_along_0001_in_the_superlattices_layers_MV_per_cm": [-1.9, 1.1], "first_layer": {"material": "Al0.4375Ga0.5625N", "cell": "one special quasirandom structure of 32 atoms", "unstrained_a_by_Vegards_law_A": 3.147, "mean_strain_in_plane_percent": -0.64, "strain_along_growth_axis_percent": 0.47, "mean_tensile_stress_in_plane_GPa": -2.7, "mean_bond_lengths_A": {"Al–N": 1.888, "Ga–N": 1.938}, "band_gap_eV": {"HSE06": 4.224, "HSE06 with spin–orbit coupling": 4.223}, "HSE06_valleys_above_conduction_edge_eV": {"Γ": [0.0], "U": [1.51, 1.51, 1.51], "K": [1.99], "M": [2.42, 2.41, 2.42]}, "r2SCAN_splitting_of_top_two_valence_bands_by_strain_and_the_cells_low_symmetry_eV": 0.019, "structure_before_relaxing": {"cell_A": [[6.254, 0.0, 0.0], [-3.127, 5.416, 0.0], [0.0, 0.0, 10.217]], "symbols": ["Al", "N", "Al", "N", "Ga", "N", "Ga", "N", "Al", "N", "Al", "N", "Ga", "N", "Ga", "N", "Ga", "N", "Ga", "N", "Al", "N", "Ga", "N", "Ga", "N", "Al", "N", "Ga", "N", "Al", "N"], "positions_A": [[-0.0, 1.805, 1.277], [-0.0, 1.805, 3.193], [1.564, 0.903, 3.831], [1.564, 0.903, 0.639], [-0.0, 1.805, 6.386], [-0.0, 1.805, 8.301], [1.564, 0.903, 8.94], [1.564, 0.903, 5.747], [-1.564, 4.513, 1.277], [-1.564, 4.513, 3.193], [-0.0, 3.611, 3.831], [-0.0, 3.611, 0.639], [-1.564, 4.513, 6.386], [-1.564, 4.513, 8.301], [-0.0, 3.611, 8.94], [-0.0, 3.611, 5.747], [3.127, 1.805, 1.277], [3.127, 1.805, 3.193], [4.69, 0.903, 3.831], [4.69, 0.903, 0.639], [3.127, 1.805, 6.386], [3.127, 1.805, 8.301], [4.69, 0.903, 8.94], [4.69, 0.903, 5.747], [1.564, 4.513, 1.277], [1.564, 4.513, 3.193], [3.127, 3.611, 3.831], [3.127, 3.611, 0.639], [1.564, 4.513, 6.386], [1.564, 4.513, 8.301], [3.127, 3.611, 8.94], [3.127, 3.611, 5.747]]}, "structure_after_relaxing": {"cell_A": [[6.254, 0.0, 0.0], [-3.127, 5.416, 0.0], [0.0, 0.0, 10.226]], "symbols": ["Al", "N", "Al", "N", "Ga", "N", "Ga", "N", "Al", "N", "Al", "N", "Ga", "N", "Ga", "N", "Ga", "N", "Ga", "N", "Al", "N", "Ga", "N", "Ga", "N", "Al", "N", "Ga", "N", "Al", "N"], "positions_A": [[0.005, 1.806, 1.294], [0.035, 1.821, 3.187], [1.562, 0.899, 3.814], [1.531, 0.882, 0.687], [0.009, 1.809, 6.37], [0.004, 1.81, 8.307], [1.567, 0.902, 8.957], [1.599, 0.919, 5.71], [-1.57, 4.512, 1.292], [-1.569, 4.513, 3.198], [-0.006, 3.609, 3.8], [-0.036, 3.592, 0.7], [-1.564, 4.513, 6.37], [-1.597, 4.495, 8.319], [-0.007, 3.612, 8.972], [-0.002, 3.612, 5.687], [3.125, 1.814, 1.288], [3.093, 1.828, 3.23], [4.693, 0.906, 3.834], [4.724, 0.925, 0.67], [3.119, 1.81, 6.373], [3.119, 1.846, 8.276], [4.683, 0.908, 8.943], [4.657, 0.92, 5.78], [1.574, 4.509, 1.286], [1.57, 4.475, 3.235], [3.134, 3.612, 3.829], [3.167, 3.63, 0.607], [1.564, 4.502, 6.38], [1.592, 4.49, 8.335], [3.129, 3.606, 8.941], [3.129, 3.571, 5.716]]}}, "second_layer": {"material": "Al0.6875Ga0.3125N", "cell": "one special quasirandom structure of 32 atoms", "unstrained_a_by_Vegards_law_A": 3.127, "mean_strain_in_plane_percent": 0.0, "strain_along_growth_axis_percent": 0.16, "mean_tensile_stress_in_plane_GPa": 0.3, "mean_bond_lengths_A": {"Al–N": 1.892, "Ga–N": 1.942}, "band_gap_eV": {"HSE06": 4.751, "HSE06 with spin–orbit coupling": 4.749}, "HSE06_valleys_above_conduction_edge_eV": {"Γ": [0.0], "U": [1.2, 1.2, 1.2], "K": [1.55], "M": [2.0, 2.02, 2.0]}, "r2SCAN_splitting_of_top_two_valence_bands_by_strain_and_the_cells_low_symmetry_eV": 0.019, "structure_before_relaxing": {"cell_A": [[6.254, 0.0, 0.0], [-3.127, 5.416, 0.0], [0.0, 0.0, 10.072]], "symbols": ["Al", "N", "Al", "N", "Al", "N", "Ga", "N", "Al", "N", "Al", "N", "Al", "N", "Ga", "N", "Al", "N", "Ga", "N", "Al", "N", "Ga", "N", "Ga", "N", "Al", "N", "Al", "N", "Al", "N"], "positions_A": [[-0.0, 1.805, 1.259], [-0.0, 1.805, 3.148], [1.564, 0.903, 3.777], [1.564, 0.903, 0.63], [-0.0, 1.805, 6.295], [-0.0, 1.805, 8.184], [1.564, 0.903, 8.813], [1.564, 0.903, 5.666], [-1.564, 4.513, 1.259], [-1.564, 4.513, 3.148], [-0.0, 3.611, 3.777], [-0.0, 3.611, 0.63], [-1.564, 4.513, 6.295], [-1.564, 4.513, 8.184], [-0.0, 3.611, 8.813], [-0.0, 3.611, 5.666], [3.127, 1.805, 1.259], [3.127, 1.805, 3.148], [4.69, 0.903, 3.777], [4.69, 0.903, 0.63], [3.127, 1.805, 6.295], [3.127, 1.805, 8.184], [4.69, 0.903, 8.813], [4.69, 0.903, 5.666], [1.564, 4.513, 1.259], [1.564, 4.513, 3.148], [3.127, 3.611, 3.777], [3.127, 3.611, 0.63], [1.564, 4.513, 6.295], [1.564, 4.513, 8.184], [3.127, 3.611, 8.813], [3.127, 3.611, 5.666]]}, "structure_after_relaxing": {"cell_A": [[6.254, 0.0, 0.0], [-3.127, 5.416, 0.0], [0.0, 0.0, 10.088]], "symbols": ["Al", "N", "Al", "N", "Al", "N", "Ga", "N", "Al", "N", "Al", "N", "Al", "N", "Ga", "N", "Al", "N", "Ga", "N", "Al", "N", "Ga", "N", "Ga", "N", "Al", "N", "Al", "N", "Al", "N"], "positions_A": [[0.004, 1.806, 1.271], [0.034, 1.827, 3.164], [1.565, 0.902, 3.769], [1.563, 0.899, 0.699], [0.007, 1.808, 6.266], [0.006, 1.805, 8.149], [1.564, 0.899, 8.821], [1.567, 0.902, 5.67], [-1.568, 4.511, 1.269], [-1.566, 4.512, 3.176], [-0.006, 3.61, 3.78], [-0.036, 3.591, 0.676], [-1.566, 4.514, 6.266], [-1.599, 4.497, 8.16], [-0.006, 3.611, 8.809], [-0.002, 3.612, 5.679], [3.125, 1.813, 1.258], [3.092, 1.83, 3.153], [4.687, 0.91, 3.787], [4.692, 0.942, 0.681], [3.119, 1.81, 6.28], [3.121, 1.845, 8.172], [4.69, 0.905, 8.807], [4.687, 0.904, 5.739], [1.571, 4.506, 1.264], [1.566, 4.474, 3.213], [3.133, 3.608, 3.783], [3.167, 3.592, 0.618], [1.566, 4.505, 6.278], [1.597, 4.491, 8.177], [3.131, 3.61, 8.806], [3.129, 3.608, 5.675]]}}, "superlattice_before_relaxing": {"cell_A": [[6.254, 0.0, 0.0], [-3.127, 5.416, 0.0], [0.0, 0.0, 30.47]], "symbols": ["Al", "N", "Al", "N", "Ga", "N", "Ga", "N", "Al", "N", "Al", "N", "Ga", "N", "Ga", "N", "Ga", "N", "Ga", "N", "Al", "N", "Ga", "N", "Ga", "N", "Al", "N", "Ga", "N", "Al", "N", "Al", "N", "Al", "N", "Al", "N", "Al", "N", "Ga", "N", "Ga", "N", "Ga", "N", "Al", "N", "Al", "N", "Al", "N", "Al", "N", "Ga", "N", "Al", "N", "Al", "N", "Al", "N", "Ga", "N", "Al", "N", "Ga", "N", "Al", "N", "Ga", "N", "Ga", "N", "Al", "N", "Al", "N", "Al", "N", "Al", "N", "Al", "N", "Al", "N", "Al", "N", "Al", "N", "Ga", "N", "Ga", "N", "Al", "N"], "positions_A": [[0.005, 1.806, 1.294], [0.035, 1.821, 3.187], [1.562, 0.899, 3.814], [1.531, 0.882, 0.687], [0.009, 1.809, 6.37], [0.004, 1.81, 8.307], [1.567, 0.902, 8.957], [1.599, 0.919, 5.71], [-1.57, 4.512, 1.292], [-1.569, 4.513, 3.198], [-0.006, 3.609, 3.8], [-0.036, 3.592, 0.7], [-1.564, 4.513, 6.37], [-1.597, 4.495, 8.319], [-0.007, 3.612, 8.972], [-0.002, 3.612, 5.687], [3.125, 1.814, 1.288], [3.093, 1.828, 3.23], [4.693, 0.906, 3.834], [4.724, 0.925, 0.67], [3.119, 1.81, 6.373], [3.119, 1.846, 8.276], [4.683, 0.908, 8.943], [4.657, 0.92, 5.78], [1.574, 4.509, 1.286], [1.57, 4.475, 3.235], [3.134, 3.612, 3.829], [3.167, 3.63, 0.607], [1.564, 4.502, 6.38], [1.592, 4.49, 8.335], [3.129, 3.606, 8.941], [3.129, 3.571, 5.716], [0.005, 1.806, 11.52], [0.035, 1.821, 13.413], [1.562, 0.899, 14.04], [1.531, 0.882, 10.913], [-1.57, 4.512, 11.518], [-1.569, 4.513, 13.424], [-0.006, 3.609, 14.026], [-0.036, 3.592, 10.926], [3.125, 1.814, 11.513], [3.093, 1.828, 13.456], [4.693, 0.906, 14.06], [4.724, 0.925, 10.895], [1.574, 4.509, 11.512], [1.57, 4.475, 13.461], [3.134, 3.612, 14.055], [3.167, 3.63, 10.833], [0.004, 1.806, 16.609], [0.034, 1.827, 18.503], [1.565, 0.902, 19.107], [1.563, 0.899, 16.037], [0.007, 1.808, 21.605], [0.006, 1.805, 23.488], [1.564, 0.899, 24.16], [1.567, 0.902, 21.008], [-1.568, 4.511, 16.608], [-1.566, 4.512, 18.514], [-0.006, 3.61, 19.119], [-0.036, 3.591, 16.015], [-1.566, 4.514, 21.604], [-1.599, 4.497, 23.499], [-0.006, 3.611, 24.148], [-0.002, 3.612, 21.018], [3.125, 1.813, 16.596], [3.092, 1.83, 18.492], [4.687, 0.91, 19.126], [4.692, 0.942, 16.02], [3.119, 1.81, 21.619], [3.121, 1.845, 23.511], [4.69, 0.905, 24.145], [4.687, 0.904, 21.077], [1.571, 4.506, 16.602], [1.566, 4.474, 18.551], [3.133, 3.608, 19.122], [3.167, 3.592, 15.957], [1.566, 4.505, 21.617], [1.597, 4.491, 23.515], [3.131, 3.61, 24.144], [3.129, 3.608, 21.014], [0.004, 1.806, 26.697], [0.034, 1.827, 28.59], [1.565, 0.902, 29.195], [1.563, 0.899, 26.125], [-1.568, 4.511, 26.696], [-1.566, 4.512, 28.602], [-0.006, 3.61, 29.207], [-0.036, 3.591, 26.102], [3.125, 1.813, 26.684], [3.092, 1.83, 28.579], [4.687, 0.91, 29.213], [4.692, 0.942, 26.107], [1.571, 4.506, 26.69], [1.566, 4.474, 28.639], [3.133, 3.608, 29.21], [3.167, 3.592, 26.045]]}, "superlattice_after_relaxing": {"cell_A": [[6.254, 0.0, 0.0], [-3.127, 5.416, 0.0], [0.0, 0.0, 30.47]], "symbols": ["Al", "N", "Al", "N", "Ga", "N", "Ga", "N", "Al", "N", "Al", "N", "Ga", "N", "Ga", "N", "Ga", "N", "Ga", "N", "Al", "N", "Ga", "N", "Ga", "N", "Al", "N", "Ga", "N", "Al", "N", "Al", "N", "Al", "N", "Al", "N", "Al", "N", "Ga", "N", "Ga", "N", "Ga", "N", "Al", "N", "Al", "N", "Al", "N", "Al", "N", "Ga", "N", "Al", "N", "Al", "N", "Al", "N", "Ga", "N", "Al", "N", "Ga", "N", "Al", "N", "Ga", "N", "Ga", "N", "Al", "N", "Al", "N", "Al", "N", "Al", "N", "Al", "N", "Al", "N", "Al", "N", "Al", "N", "Ga", "N", "Ga", "N", "Al", "N"], "positions_A": [[0.012, 1.809, 1.282], [0.041, 1.825, 3.184], [1.564, 0.9, 3.815], [1.528, 0.879, 0.64], [0.01, 1.81, 6.374], [0.004, 1.811, 8.32], [1.568, 0.904, 8.968], [1.599, 0.92, 5.716], [-1.563, 4.515, 1.279], [-1.563, 4.516, 3.194], [-0.004, 3.61, 3.803], [-0.04, 3.589, 0.652], [-1.564, 4.514, 6.373], [-1.596, 4.497, 8.331], [-0.006, 3.614, 8.98], [-0.002, 3.613, 5.695], [3.115, 1.808, 1.286], [3.092, 1.827, 3.233], [4.696, 0.908, 3.828], [4.724, 0.924, 0.697], [3.12, 1.812, 6.374], [3.121, 1.848, 8.286], [4.683, 0.91, 8.955], [4.658, 0.922, 5.783], [1.564, 4.501, 1.284], [1.568, 4.473, 3.238], [3.136, 3.613, 3.821], [3.167, 3.629, 0.631], [1.566, 4.504, 6.381], [1.594, 4.492, 8.346], [3.13, 3.608, 8.952], [3.131, 3.573, 5.717], [0.007, 1.808, 11.534], [0.039, 1.825, 13.431], [1.558, 0.898, 14.065], [1.532, 0.883, 10.931], [-1.568, 4.514, 11.531], [-1.567, 4.515, 13.442], [-0.01, 3.608, 14.054], [-0.035, 3.594, 10.941], [3.124, 1.815, 11.534], [3.091, 1.829, 13.487], [4.698, 0.911, 14.078], [4.724, 0.926, 10.917], [1.573, 4.509, 11.532], [1.568, 4.474, 13.491], [3.138, 3.615, 14.075], [3.166, 3.631, 10.852], [0.01, 1.811, 16.587], [0.038, 1.829, 18.482], [1.564, 0.902, 19.097], [1.56, 0.899, 15.973], [0.006, 1.806, 21.598], [0.004, 1.803, 23.481], [1.564, 0.898, 24.157], [1.565, 0.901, 20.997], [-1.563, 4.515, 16.585], [-1.563, 4.514, 18.493], [-0.008, 3.61, 19.11], [-0.041, 3.59, 15.951], [-1.567, 4.513, 21.597], [-1.6, 4.495, 23.492], [-0.005, 3.61, 24.146], [-0.003, 3.611, 21.007], [3.116, 1.809, 16.582], [3.087, 1.828, 18.476], [4.688, 0.911, 19.108], [4.692, 0.943, 16.027], [3.119, 1.81, 21.609], [3.121, 1.844, 23.502], [4.689, 0.904, 24.147], [4.687, 0.903, 21.062], [1.56, 4.502, 16.59], [1.561, 4.472, 18.537], [3.133, 3.608, 19.104], [3.166, 3.593, 15.963], [1.566, 4.504, 21.607], [1.598, 4.489, 23.507], [3.131, 3.608, 24.141], [3.129, 3.608, 20.998], [0.005, 1.805, 26.7], [0.036, 1.827, 28.59], [1.56, 0.898, 29.205], [1.564, 0.898, 26.123], [-1.568, 4.509, 26.697], [-1.564, 4.511, 28.6], [-0.012, 3.606, 29.219], [-0.036, 3.59, 26.1], [3.123, 1.811, 26.693], [3.09, 1.827, 28.591], [4.692, 0.911, 29.221], [4.691, 0.94, 26.11], [1.569, 4.504, 26.699], [1.563, 4.471, 28.651], [3.137, 3.609, 29.215], [3.165, 3.589, 26.045]]}, "run_times": ["r²SCAN+rVV10 relaxation of a strained layer in VASP, 2 runs (32 atoms): 1,105 to 1,150 s each on 16 vCPUs (AMD EPYC).", "r²SCAN and HSE06 levels of a strained layer in VASP, 2 runs (32 atoms): 1,750 to 2,038 s each on 16 vCPUs (AMD EPYC).", "r²SCAN levels of a strained layer, without and with spin–orbit coupling, in VASP, 2 runs (32 atoms): 754 to 821 s each on 16 vCPUs (AMD EPYC, Intel Xeon).", "r²SCAN relaxation of the superlattice in VASP, 2 runs (96 atoms): 826 to 4,647 s each on 60 vCPUs (AMD EPYC)."]}